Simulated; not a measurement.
{"formula": "NbFe3Ni12", "space_group": "P4/mmm", "property": "magnetic ground state among collinear orders", "method": {"name": "r²SCAN", "program": "dft", "known_error": "On metals of V to Ni other than oxides and halides in our tests, it told rightly whether a magnet has a net moment or is an antiferromagnet in 82 of 96, made strong magnets' net moments 14% too large on average, and gave moments to 13 of 22 that have no magnetic order. Its competing phases and elements may have used any of our builds. Put on one zero, their energies agreed within 0.13 meV per atom in nine of ten, but about one magnetic run in fifty ended in another state."}, "notes": ["The moments are spins alone, and a site's is that within a sphere whose radius is about 0.4 of its atom's shortest bond.", "A label such as Fe1 counts that element's sites, in the structure's order.", "r²SCAN puts the magnetic metals Cr, Fe and Co too low in energy beside many of their compounds, so one that has been made can seem unstable, most of all where that element is among its competing phases.", "Plain r²SCAN's moments in the antiferromagnetic metals that we tested were about right where the measured ones are large, but 1 to 2 μB too high where those are about 2 μB or less. Plain r²SCAN also gives moments, small or large, to many metals that have no magnetic order."], "caution": "Some of these results are doubtful; see the notes after them.", "values": {"magnetic_order": "antiferromagnetic", "kind_of_order_is_decided_in_this_method": false, "net_moment_μB_per_formula_unit": 0.0, "site_moments_μB": {"Fe1": [3.23, -3.23], "Fe2": [3.26, -3.26], "Ni2": [0.74, -0.74], "Ni3": [0.74, -0.74], "Ni4": [0.44, -0.44], "Ni5": [0.8, -0.8]}, "list_of_orders": [{"order": "the ground state's order (spins opposed in none of the Fe1–Fe2 pairs at 3.45 Å, none of the Fe1–Fe1 pairs at 3.55 Å and all of the Fe2–Fe2 pairs at 7.26 Å)", "energy_meV_per_magnetic_atom": -1.0}, {"order": "parallel spins", "energy_meV_per_magnetic_atom": 0}, {"order": "spins opposed in half of the Fe1–Fe2 pairs at 3.45 Å, none of the Fe1–Fe1 pairs at 3.55 Å and all of the Fe2–Fe2 pairs at 7.26 Å", "energy_meV_per_magnetic_atom": 36}, {"order": "spins opposed in all of the Fe1–Fe2 pairs at 3.45 Å, none of the Fe1–Fe1 pairs at 3.55 Å and none of the Fe2–Fe2 pairs at 7.26 Å", "energy_meV_per_magnetic_atom": 72}]}, "structure": {"cell": {"a": 3.553, "c": 14.15}, "sites": [["Nb", "1a", 0, 0, 0], ["Fe", "1b", 0, 0, 0.5], ["Fe", "2g", 0, 0, 0.2565], ["Ni", "1c", 0.5, 0.5, 0], ["Ni", "1d", 0.5, 0.5, 0.5], ["Ni", "2h", 0.5, 0.5, 0.2537], ["Ni", "4i", 0, 0.5, 0.1308], ["Ni", "4i", 0, 0.5, 0.3772]], "relaxed_in": "r²SCAN", "starting_structure": "a calculated one from the Alexandria database"}, "ground_state": {"method": "r²SCAN", "program": "dft", "energy_above_hull_meV_per_atom": 23}, "notes_on_the_results": {"notes": ["By their coarse meshes of k-points, the list's energies can be several meV off.", "The magnetic order is undecided, since the lowest states are too close to rank with confidence. One of them has a net moment of 15.8 μB per formula unit, and the values are for another. Spins are parallel out to 7.11 Å, and opposed in all of the Ni3–Ni3 pairs at 7.18 Å and in all of the Fe2–Fe2 pairs at 7.26 Å. That leaves out the Ni atoms with smaller moments.", "This is the lowest state found from 17 collinear starts. The list's distances and energies, per magnetic atom, are from rougher runs with fewer k-points, on the structure relaxed from parallel spins. With the full k-points, and relaxed only where that promised a gain, this state lies 1.3 meV per magnetic atom below parallel spins. Relaxing this order promised next to no gain, so its structure is the one to which the parallel start relaxed. The list leaves out further states, from +49 up. The atoms that count as magnetic here are all of the Fe and 7/12 of the Ni."]}}